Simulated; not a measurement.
{"formula": "Cu2Si", "space_group": "Cmcm", "property": "relaxed structure and formation energy", "method": {"name": "r²SCAN", "program": "dft", "known_error": "On alloys and other crystals with few anions or none in our tests, it missed measured formation enthalpies by 0.05 eV per atom and volumes by 1.5% on average. Its competing phases and elements may have used any of our builds. Put on one zero, their energies agreed within 0.13 meV per atom in nine of ten, but about one magnetic run in fifty ended in another state."}, "notes": ["A learned potential took the relaxation's first steps, and DFT finished it. No distortion of lower symmetry was looked for, except any that an order of spins or orbitals brings, so the crystal may be unstable against one.", "The hull is built from a list of measured and predicted phases of these elements, in the same method. Most of those were relaxed by a learned potential and then loosely by DFT, which in a few left the potential's cell as it was.", "In our tests the cohesive energies of 22 transition metals missed by 0.4 eV per atom on average, and a compound carries its elements' errors in proportion.", "The states at the Fermi level are averaged over about 0.1 eV.", "The formation energy is relative to fcc Cu and diamond Si."], "values": {"formation_energy_eV_per_atom": 0.022, "energy_above_hull_meV_per_atom": 89, "cohesive_energy_eV_per_atom": 4.13, "band_gap_eV": 0.0, "states_at_fermi_level_per_eV_per_atom": 0.16, "unenhanced_sommerfeld_coefficient_mJ_per_K2_per_mol_of_atoms": 0.38, "density_g_per_cm3": 7.22, "volume_Å3_per_atom": 11.9, "magnetic_order": "none", "dimensions_of_bonding": 3, "is_polar": false, "nearest_neighbours_Å": {"Cu–Cu": 2.49, "Cu–Si": 2.49}, "neighbours": {"Cu": "7 Cu at 2.49 to 2.71 Å and 5 Si at 2.49 to 2.59 Å [anticuboctahedron]", "Si": "10 Cu at 2.49 to 2.59 Å and 2 Si at 2.69 Å [anticuboctahedron]"}, "lowest_mixture_of_other_formulas": [{"formula": "Cu4Si", "space_group": "P2_13", "share_of_atoms": 0.833, "formation_energy_eV_per_atom": -0.081, "structure_is_from": "our own calculations"}, {"formula": "Si", "share_of_atoms": 0.167}], "energy_above_that_mixture_meV_per_atom": 89}, "structure": {"cell": {"a": 7.495, "b": 4.34, "c": 4.389}, "sites": [["Cu", "8g", 0.1659, 0.1825, 0.25], ["Si", "4c", 0, 0.68, 0.25]], "relaxed_in": "r²SCAN", "before_relaxation": {"source": "a calculated one from the Alexandria database", "space_group": "Cmcm", "cell": {"a": 7.644, "b": 4.412, "c": 4.377}, "sites": [["Cu", "8g", 0.1659, 0.1837, 0.25], ["Si", "4c", 0, 0.683, 0.25]]}}, "notes_on_the_results": {"notes": ["Another structure of this formula, one from Alexandria in space group P-62m, lies 7 meV per atom above the crystal.", "No lower state came from starting with parallel spins.", "Its electrons could fill whole bands, but these overlap the next by at least 1.28 eV."]}, "run_times": {"relaxation_and_ground_state": ["The learned potential PET-MAD, first guess at the structure, which DFT may not use (6 atoms): 13 s on 4 vCPUs (AMD EPYC).", "r²SCAN single point, 5 runs (6 atoms): from 10 s (448 k-points, light settings) to 22 s (1,400 k-points) on 4 vCPUs (Intel Xeon), summing to 78 s.", "r²SCAN relaxation (6 atoms, 576 k-points, 7 steps): 26 s on 4 vCPUs (Intel Xeon).", "r²SCAN relaxation (6 atoms, 1,400 k-points, 5 steps): 8 s on 16 vCPUs (AMD EPYC).", "r²SCAN single point with band energies (6 atoms, 9×9×9 k-mesh, bands at 462 k-points): 11 s on 16 vCPUs (Intel Xeon).", "Together these used 13 vCPU-minutes."]}}